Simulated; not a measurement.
{"formula": "Y2NiPt2", "space_group": "Immm", "property": "electric field gradients and quadrupole couplings", "method": {"name": "r²SCAN", "program": "our DFT code", "known_error": "These runs use our DFT code's usual PAW data, as the ground state did."}, "notes": ["The gradients are for atoms at rest. Vzz is the tensor's principal value of largest size. A coupling is the size of eQVzz/h, for the isotope's tabulated quadrupole moment Q (Stone, IAEA, INDC(NDS)-0833, 2021).", "Spin–orbit coupling is left out, which can move the gradients at and beside Pt. In our tests it moved some heavy elements' by next to nothing, and Bi's in Bi₂Se₃ by over half.", "We haven't compared a gradient at Pt with measurement, so the known error doesn't cover it.", "The gradients are those of the magnetic state, whose order, uneven filling of the orbitals or slight distortion can give a site a gradient or an asymmetry that the structure's symmetry forbids. Where it makes a site's atoms differ, the largest is given. An NQR line leaves out the hyperfine field of that order, which would split it."], "caution": "Some of these results are doubtful; see the notes after them.", "values": {"sites": {"Y": {"Vzz_1e21_V_per_m2": -5.23, "asymmetry": 0.41}, "Ni": {"Vzz_1e21_V_per_m2": 2.58, "asymmetry": 0.42, "isotope": "61Ni", "quadrupole_coupling_size_MHz": 10.1, "highest_NQR_line_MHz": 5.19}, "Pt": {"Vzz_1e21_V_per_m2": 37.5, "asymmetry": 0.41, "Vzz_axis": "along c"}}}, "structure": {"cell": {"a": 4.266, "b": 5.574, "c": 8.312}, "sites": [["Y", "4i", 0, 0, 0.303], ["Ni", "2b", 0, 0.5, 0.5], ["Pt", "4g", 0, 0.2538, 0]], "relaxed_in": "r²SCAN", "starting_structure": "a calculated one from the Alexandria database"}, "ground_state": {"method": "r²SCAN", "program": "our DFT code", "energy_above_hull_meV_per_atom": 105, "magnetic_order": "ferromagnetic", "kind_of_order_is_decided_in_this_method": false}, "notes_on_the_results": {"notes": ["By Löwdin's projections in our DFT code, Pt's d orbitals hold 9.02 electrons, and dxy + dx²−y² − (dxz + dyz)/2 − dz² is −0.06, with z along the axis of Vzz. These counts move charge from anions to cations, so they compare only between sites with like neighbours, and to about 0.03 electron. A positive imbalance makes Vzz more positive, but uneven p orbitals, which aren't counted, often outweigh it.", "The gradient at Pt is what is left of large parts that cancel.", "The gradient at Ni is less sure than the known error says. In our repeats of gradients over 0.3 × 10²¹ V/m² that passed our other checks, our DFT code's and VASP's sizes differed by over a quarter at 17 of 48 sites of Ni, against 4% of the sites of most other elements.", "At Y and Ni, a coarser mesh of k-points may change the gradient by up to a quarter, or by 0.04 × 10²¹ V/m² where it is small.", "The remaining notes are on the crystal's structure and ground state.", "The magnetic order is undecided, since the lowest states are too close to rank with confidence. DFT often gives a metal weak moments that the real one lacks, so this one's may not be real."]}, "run_times": {"this_property": ["Our DFT code, r²SCAN single point with electric field gradients (5 atoms, 4,000 k-points, spin-polarised): 1.8 min on 16 vCPUs (Intel Xeon).", "Our DFT code, r²SCAN single point with electric field gradients on a coarser k-mesh as a check (5 atoms, 1,944 k-points, spin-polarised): 88 s on 4 vCPUs (Intel Xeon).", "Our DFT code, r²SCAN single point (5 atoms, 864 k-points, spin-polarised): 2.0 min on 4 vCPUs (Intel Xeon).", "Together these used 43 vCPU-minutes."]}}